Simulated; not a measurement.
{"formula": "LaBi3V4O16", "space_group": "C222", "property": "relaxed structure and formation energy", "method": {"name": "r²SCAN", "program": "dft", "known_error": "On oxides and halides in our tests, it missed measured formation enthalpies by 0.07 eV per atom and volumes by 1% on average. Its competing phases and elements may have used any of our builds. Put on one zero, their energies agreed within 0.13 meV per atom in nine of ten, but about one magnetic run in fifty ended in another state."}, "notes": ["A learned potential took the relaxation's first steps, and DFT finished it. No distortion of lower symmetry was looked for, except any that an order of spins or orbitals brings, so the crystal may be unstable against one.", "The values with spin–orbit coupling rest on a further run, with no atom moved. All the others leave it out. In our tests on four compounds of Pb, formation energies lay 0.12 eV per atom below measured enthalpies on average without the coupling, and 0.03 below with it.", "The hull is built from a list of measured and predicted phases of these elements, in the same method. Most of those were relaxed by a learned potential and then loosely by DFT, which in a few left the potential's cell as it was.", "In our tests the cohesive energies of 22 transition metals missed by 0.4 eV per atom on average, and a compound carries its elements' errors in proportion.", "Without spin–orbit coupling, which lowers free atoms of Tl, Pb, Bi and Po, the cohesive energy is too high.", "A label such as Bi1 counts that element's sites, in the structure's order.", "Our list of phases has no other structure of this formula, so none was compared.", "With spin–orbit coupling a gap in r²SCAN is usually too narrow, so it needn't be nearer the real one than the gap without."], "caution": "Some of these results are doubtful; see the notes after them.", "structure": {"cell": {"a": 6.47, "b": 10.374, "c": 10.4}, "sites": [["La", "2a", 0, 0, 0], ["Bi", "2c", 0.5, 0, 0.5], ["Bi", "4k", 0.25, 0.25, 0.253], ["V", "2b", 0, 0.5, 0], ["V", "2d", 0, 0, 0.5], ["V", "4k", 0.25, 0.25, 0.7449], ["O", "8l", 0.0803, 0.3406, 0.6559], ["O", "8l", 0.0806, 0.1613, 0.8346], ["O", "8l", 0.1663, 0.4093, 0.0904], ["O", "8l", 0.1682, 0.0903, 0.4099]], "relaxed_in": "r²SCAN", "before_relaxation": {"source": "a guess, made by putting other elements into another crystal's structure, and relaxing or resizing it with learned potentials", "space_group": "C222", "cell": {"a": 6.455, "b": 10.396, "c": 10.401}, "sites": [["La", "2a", 0, 0, 0], ["Bi", "2c", 0.5, 0, 0.5], ["Bi", "4k", 0.25, 0.25, 0.2526], ["V", "2b", 0, 0.5, 0], ["V", "2d", 0, 0, 0.5], ["V", "4k", 0.25, 0.25, 0.7446], ["O", "8l", 0.0782, 0.3403, 0.6553], ["O", "8l", 0.079, 0.1608, 0.8347], ["O", "8l", 0.1673, 0.4088, 0.0909], ["O", "8l", 0.1703, 0.0901, 0.4096]]}}, "values": {"formation_energy_eV_per_atom": -2.405, "energy_above_hull_meV_per_atom": 3, "cohesive_energy_eV_per_atom": 5.53, "band_gap_eV": 3.08, "density_g_per_cm3": 5.83, "volume_Å3_per_atom": 14.54, "magnetic_order": "none", "formation_energy_with_spin_orbit_eV_per_atom": -2.333, "band_gap_with_spin_orbit_eV": 2.87, "dimensions_of_bonding": 3, "is_polar": false, "nearest_neighbours_Å": {"V–O": 1.71, "Bi–O": 2.37, "La–O": 2.46}, "neighbours": {"La": "8 O (4 at 2.46 and 4 at 2.54 Å)", "Bi1 and Bi2": "8 O at 2.37 to 2.52 Å", "V1, V2 and V3": "4 O at 1.71 to 1.72 Å [VO₄ tetrahedron, angles 100 to 115°]", "O1 and O4": "1 V at 1.71 to 1.72 Å and 2 Bi at 2.37 to 2.52 Å", "O2 and O3": "1 V at 1.71 Å, 1 La at 2.46 to 2.54 Å and 1 Bi at 2.43 to 2.50 Å"}, "shortest_distances_of_other_pairs_Å": {"La–V": 3.24, "Bi–V": 3.24, "V–V": 3.98, "Bi–Bi": 3.99}, "lowest_mixture_of_other_formulas": [{"formula": "BiVO4", "space_group": "I4_1/a", "share_of_atoms": 0.75, "formation_energy_eV_per_atom": -2.116, "structure_is_from": "the Materials Project"}, {"formula": "LaVO4", "space_group": "I4_1/amd", "share_of_atoms": 0.25, "formation_energy_eV_per_atom": -3.287, "structure_is_from": "the Materials Project"}], "energy_above_that_mixture_meV_per_atom": 3}, "notes_on_the_results": {"notes": ["Through its 8 O, La shares edges with 4 Bi and 2 V, and corners with 4 V. Through its 8 O, Bi1 shares edges with 4 Bi and 2 V, and corners with 4 V. Through its 8 O, Bi2 shares edges with 2 La, 2 Bi and 2 V, and corners with 4 V. Through its 4 O, V1 shares edges with 2 La, and corners with 4 Bi. Through its 4 O, V2 shares edges with 2 Bi, and corners with 4 Bi. Through its 4 O, V3 shares edges with 2 Bi, and corners with 2 La and 2 Bi.", "The formation energy is relative to double hcp La, rhombohedral Bi, bcc V and O₂ molecules.", "The LaVO₄ in the mixture lies 10 meV per atom below a measured form, which is in space group P2_1/c (COD 2300278).", "The relaxed crystal is itself among the listed phases, one built by analogy with a form of GdY₃V₄O₁₆.", "No moments survive from a start with parallel spins.", "Whether the band gap is direct is left open, since the calculated cell is nearly 2 copies of a smaller one, whose bands it folds together.", "Without spin–orbit coupling, a wide gap in r²SCAN of an oxide of Bi is typically within about 10% of the measured edge of absorption."]}, "run_times": {"relaxation_and_ground_state": ["The learned potential PET-OMat, first guess at the structure, which DFT may not use (24 atoms): 15 s on 4 vCPUs (Intel Xeon).", "r²SCAN single point, 3 runs (24 atoms): from 15 s (18 k-points) to 46 s (108 k-points) on 4 vCPUs (AMD EPYC), summing to 1.7 min.", "r²SCAN relaxation (24 atoms, 32 k-points, 7 steps): 14 s on 16 vCPUs (AMD EPYC).", "r²SCAN single point with band energies, 3 runs (24 atoms, 32 k-points): from 17 s (bands at 33 k-points) to 26 s (bands at 55 k-points) on 16 vCPUs (AMD EPYC), summing to 63 s.", "r²SCAN single point with band energies (24 atoms, 32 k-points, bands at 15 k-points): 25 s on 4 vCPUs (AMD EPYC).", "r²SCAN+SOC single point with band energies, 2 runs (24 atoms, 18 k-points): 30 s (bands at 13 k-points) and 33 s (with a search for the band edges over many further k-points) on 16 vCPUs (AMD EPYC).", "Together these used 47 vCPU-minutes."]}}